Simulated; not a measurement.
{"formula": "CrRh2Zn", "space_group": "P4/mmm", "property": "magnetic moments under pressure", "method": {"name": "r²SCAN, from cells of slightly less and more volume with the shape and atoms relaxed, at 0 K", "program": "dft", "known_error": "In our tests of r²SCAN on three strongly magnetic metals, the net moment's fall with pressure was within 12% of the measured one in two of them, but three times too small in YFe₂, and in 29 crystals whose d ln m/d ln V was 1 or more, another meta-GGA found no magnetic order in half, and typically differed by a factor of two in the rest."}, "notes": ["The remaining notes are on the crystal's structure and ground state.", "r²SCAN puts the magnetic metals Cr, Fe and Co too low in energy beside many of their compounds, so one that has been made can seem unstable, most of all where that element is among its competing phases.", "r²SCAN can give a metal moments that are too large, or that the real one lacks, and can choose the wrong order."], "caution": "The crystal's structure or ground state is in some doubt; see the notes after the results.", "values": {"log_moment_slope_with_log_volume": 0.98, "hydrostatic_bulk_modulus_GPa": 198}, "structure": {"cell": {"a": 3.003, "c": 5.965}, "sites": [["Cr", "1a", 0, 0, 0], ["Rh", "2h", 0.5, 0.5, 0.2475], ["Zn", "1b", 0, 0, 0.5]], "relaxed_in": "r²SCAN", "starting_structure": "a calculated one from the Alexandria database"}, "ground_state": {"method": "r²SCAN", "program": "dft", "energy_above_hull_meV_per_atom": 12, "magnetic_order": "antiferromagnetic"}, "notes_on_the_results": {"notes": ["With 2% less and more volume (steps of 0.02 in ln V), and the shape and atoms relaxed, in the same magnetic order, the pressure changes by +4.17 and −3.77 GPa, which is a bulk modulus of 198 GPa. Each 1% of volume changes a by 0.34% and c by 0.33%.", "The integral of the spin density's size, which is 0.79 μB per atom, changes by −1.95% when squeezed and by +1.97% when stretched, so d ln m/d ln V is 0.98.", "The remaining notes are on the crystal's structure and ground state.", "The crystal lies 12 meV per atom above another structure of this formula, one built by analogy in space group Fm-3m.", "In its magnetic order, a distortion strains the crystal by up to 1.7%, which is averaged out in the structure that is given."]}, "run_times": {"this_property": ["r²SCAN relaxation in a fixed cell, 8 runs (8 atoms, 792 k-points, spin-polarised): from 13 s (1 step) to 28 s (3 steps) on 16 vCPUs (AMD EPYC), summing to 2.5 min."]}}